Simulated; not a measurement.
{"formula": "TlZnMoF6", "space_group": "Imma", "property": "electric field gradients and quadrupole couplings", "method": {"name": "r²SCAN+U (U = 2.7 eV on Mo)", "program": "dft", "known_error": "In our tests on 74 crystals, none a known magnet or with a U, 83 quadrupole couplings lay typically 10% from the measured ones, but small ones can be far off, and in four salts with nearly degenerate d orbitals Fe's Mössbauer splittings were mostly 1.6 to 3 times too large."}, "notes": ["The gradients are for atoms at rest. Vzz is the tensor's principal value of largest size. A coupling is the size of eQVzz/h, for the isotope's tabulated quadrupole moment Q (Stone, IAEA, INDC(NDS)-0833, 2021). A site's number counts its element's sites in the structure's order.", "Spin–orbit coupling is left out, which can move the gradients at and beside Tl. In our tests it moved some heavy elements' by next to nothing, and Bi's in Bi₂Se₃ by over half.", "We haven't compared a gradient at Tl with measurement, so the known error doesn't cover it.", "The gradients are those of the magnetic state, whose order, uneven filling of the orbitals or slight distortion can give a site a gradient or an asymmetry that the structure's symmetry forbids. Where it makes a site's atoms differ, the largest is given. An NQR line leaves out the hyperfine field of that order, which would split it.", "The remaining notes are on the crystal's structure and ground state.", "The gap in r²SCAN+U may be too narrow, but a U on Mo or W can also open a gap in a crystal that is really a metal.", "r²SCAN+U can choose the wrong magnetic order, or give one to a crystal that really has none."], "caution": "Some of these results are doubtful; see the notes after them.", "structure": {"cell": {"a": 7.404, "b": 7.649, "c": 10.774}, "sites": [["Tl", "4e", 0, 0.25, 0.5434], ["Zn", "4c", 0.25, 0.25, 0.25], ["Mo", "4a", 0, 0, 0], ["F", "4e", 0, 0.25, 0.3058], ["F", "4e", 0, 0.25, 0.9245], ["F", "16j", 0.2112, 0.0651, 0.1153]], "relaxed_in": "r²SCAN+U (U = 2.7 eV on Mo)", "starting_structure": "a calculated one from the Alexandria database"}, "values": {"sites": {"Tl": {"Vzz_1e21_V_per_m2": -12.2, "asymmetry": 0.25}, "Zn": {"Vzz_1e21_V_per_m2": -3.66, "asymmetry": 0.18, "Vzz_axis": "towards a neighbouring F", "isotope": "67Zn", "quadrupole_coupling_size_MHz": 10.8, "highest_NQR_line_MHz": 3.21}, "Mo": {"Vzz_1e21_V_per_m2": -3.78, "asymmetry": 0.61, "isotope": "95Mo", "quadrupole_coupling_size_MHz": 2.01, "highest_NQR_line_MHz": 0.567}, "F1": {"Vzz_1e21_V_per_m2": 7.75, "asymmetry": 0.81}, "F2": {"Vzz_1e21_V_per_m2": 9.87, "asymmetry": 0.36}, "F3": {"Vzz_1e21_V_per_m2": 8.12, "asymmetry": 0.43}}}, "ground_state": {"method": "r²SCAN+U", "program": "dft", "energy_above_hull_meV_per_atom": 9, "magnetic_order": "antiferromagnetic"}, "notes_on_the_results": {"notes": ["Where the asymmetry is near 1, Vzz's sign and axis say little."]}, "run_times": {"this_property": ["r²SCAN+U single point with electric field gradients (18 atoms, 5×5×5 k-mesh, spin-polarised): 32 s on 16 vCPUs (Intel Xeon)."]}}